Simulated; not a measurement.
{"material": "amorphous Si₆₅Ca₃₅ oxynitride with 22% N", "family": "silicate glasses and oxynitrides", "design": {"base": "Si", "second": "Ca", "second_percent": 35, "third": null, "third_percent": 0, "fourth": null, "fourth_percent": 0, "nitrogen": 22}, "nominal_atomic_percent": {"Ca": 14.08, "N": 13.15, "O": 46.63, "Si": 26.14}, "method": "One cell of this glass, which learned potentials quenched from the melt and DFT then relaxed. One cell's values scatter about the glass's. Springs kept the hot anions from pairing. So fast a quench leaves more disorder than a real glass has, and the composition may really crystallise or unmix. VASP then calculated the cells in r²SCAN+rVV10 at one k-point, without spin. A cell counts as relaxed if no force is over 0.15 eV/Å. A learned potential proposes how the ions follow a strain or a field, and directions in which it slides are pinned. That can leave one cell's modulus a fifth too high. The moduli are Voigt's averages, an upper bound. Neighbours are counted within 1.32 times the cation's usual distance to its three nearest anions, and their means are over the cations. The mean bond length averages each kind of bond's median. The formation energy is from the elements' crystals and molecules, whose runs had their own cutoff and k-meshes, with no correction. The electrons' responses are plain r²SCAN's. The spectrum is of independent electrons on a finer mesh, with the empty bands raised by HSE06's shift. Tauc's line is fitted where α is 30,000 to 200,000 per cm, and no gap is given where it ends well below the cells' lowest transitions. The index is at 633 nm, from ε∞ in a finite field, with that spectrum's dispersion.", "check_against_measurements": {"summary": "Against measurements on dense films and bulk glasses of oxides and oxynitrides, this method's mean error, and its root-mean-square error in a change, were: density 1% low and 5% (45 cases); Young's modulus 18% low and 21% (29 cases); index 1% high and 3% (34 cases); dielectric constant κ 3% low and 37% (76 cases); Tauc gap 13% low and 23% (31 cases, and 1 with no value). Over amorphous materials of all sorts, they were 1% high and 2% for 50 bond lengths, and 1% high and 13% for 53 coordination numbers. No formation energy or thermal conductivity was compared.", "properties": {"density": {"bar": "met", "least_change_taken_as_resolved": "12%"}, "Young's modulus": {"bar": "missed, with an error in a change of 21% (23% among films), against a bar of 11% and 64% for predicting no change", "least_change_taken_as_resolved": "26%"}, "refractive index": {"bar": "missed, with an error in a change of 4.1% among films, against a bar of 3.5% and 19% for predicting no change", "least_change_taken_as_resolved": "7%"}, "dielectric constant κ": {"bar": "missed, with an error in a change of 37% (45% among films), against a bar of 15% and 90% for predicting no change", "least_change_taken_as_resolved": "45%"}, "Tauc gap": {"bar": "missed, with an error in a change of 23%, against a bar of 9% and 39% for predicting no change", "least_change_taken_as_resolved": "26%"}, "mean bond length": {"bar": "missed, with an error in a change of 2.7% among films, against a bar of 2% and 22% for predicting no change", "least_change_taken_as_resolved": "4%"}, "mean coordination number": {"bar": "missed, with an error in a change of 13% (15% among films), against a bar of 10% and 69% for predicting no change", "least_change_taken_as_resolved": "17%"}}}, "atoms_in_the_cell": {"Ca": 14, "N": 14, "O": 47, "Si": 27}, "density_g_per_cm3": 2.762, "youngs_modulus_gpa": 86.316, "mean_coordination": 4.902, "mean_bond_length_angstrom": 2.028, "formation_energy_ev_per_atom": -2.672, "static_dielectric_constant": 8.887, "refractive_index": 1.695, "tauc_gap_ev": 5.858, "bulk_modulus_gpa": 66.345, "shear_modulus_gpa": 33.634, "electronic_dielectric_constant": 2.818, "hse06_gap_between_levels_at_gamma_ev": 4.917, "failures": [], "structure_from_the_learned_potential": {"cubic_cell_side_angstrom": 11.14, "positions_angstrom": {"Ca": [[1.92, 6.436, 2.575], [1.802, 9.442, 4.234], [0.897, 9.067, 10.884], [0.175, 3.49, 1.724], [6.239, 4.646, 1.264], [5.607, 9.174, 1.938], [9.267, 10.285, 8.705], [3.985, 8.037, 7.835], [5.553, 1.586, 4.016], [3.849, 3.02, 10.58], [9.402, 10.904, 1.888], [8.576, 4.462, 5.281], [10.888, 7.273, 7.033], [8.883, 5.376, 10.055]], "N": [[9.234, 1.987, 0.929], [1.876, 0.105, 9.024], [3.16, 9.067, 9.781], [2.221, 9.795, 6.583], [0.204, 1.181, 2.997], [2.306, 6.466, 7.322], [8.596, 6.535, 3.523], [3.621, 4.046, 8.433], [3.94, 0.526, 10.809], [10.47, 1.237, 9.518], [10.871, 2.511, 5.596], [4.527, 10.691, 7.925], [0.369, 3.187, 7.822], [3.849, 6.285, 4.8]], "O": [[1.575, 2.541, 10.289], [9.021, 1.489, 7.237], [5.191, 4.472, 6.191], [1.805, 4.53, 5.563], [1.405, 5.113, 9.511], [6.601, 1.169, 8.93], [2.422, 7.495, 0.658], [1.35, 7.19, 4.859], [6.297, 7.418, 8.402], [4.928, 2.046, 7.077], [7.868, 9.246, 1.704], [6.308, 5.36, 4.022], [9.091, 0.735, 4.657], [6.053, 7.888, 3.918], [2.671, 11.098, 2.197], [7.588, 8.424, 10.326], [7.348, 6.737, 5.956], [4.056, 4.759, 1.342], [3.658, 6.453, 9.613], [9.171, 7.05, 0.79], [0.833, 0.345, 0.432], [6.368, 3.753, 8.319], [9.529, 3.077, 3.383], [6.814, 5.885, 10.592], [4.096, 0.206, 5.122], [0.442, 9.755, 2.305], [1.966, 4.113, 2.714], [10.932, 5.722, 2.178], [6.04, 3.008, 10.841], [9.766, 9.548, 11.049], [8.83, 6.422, 8.147], [8.666, 4.616, 1.491], [6.992, 2.806, 2.489], [4.51, 8.836, 5.797], [8.439, 8.821, 7.256], [0.07, 0.238, 7.062], [8.386, 3.03, 9.637], [6.86, 0.289, 6.443], [3.678, 2.244, 1.732], [5.255, 0.169, 2.151], [0.187, 9.166, 8.422], [5.167, 7.844, 11.065], [7.368, 2.585, 5.36], [10.566, 3.781, 10.453], [4.36, 3.675, 3.807], [3.631, 8.488, 3.248], [10.495, 5.186, 6.188]], "Si": [[3.489, 10.698, 9.508], [0.406, 3.979, 6.218], [1.148, 10.318, 7.746], [6.411, 7.318, 10.069], [3.521, 7.717, 10.669], [10.334, 1.79, 4.164], [10.665, 1.763, 7.229], [0.718, 3.663, 9.404], [7.754, 7.406, 7.45], [8.486, 3.009, 2.051], [7.189, 6.762, 4.311], [1.061, 0.096, 2.061], [2.281, 6.132, 5.68], [0.921, 1.007, 10.074], [4.885, 4.934, 4.714], [3.459, 3.718, 2.4], [9.376, 6.06, 2.142], [2.775, 5.464, 8.599], [4.467, 7.89, 4.462], [3.78, 10.364, 6.309], [9.599, 2.327, 10.477], [5.736, 0.734, 7.599], [4.931, 3.618, 7.532], [3.949, 0.635, 1.34], [8.075, 1.283, 5.909], [6.796, 2.715, 9.491], [8.609, 8.571, 0.456]]}}, "structure_relaxed_by_dft": {"cubic_cell_side_angstrom": 11.088, "positions_angstrom": {"Ca": [[1.911, 6.427, 2.558], [1.77, 9.408, 4.213], [0.886, 9.011, 10.841], [0.187, 3.463, 1.734], [6.228, 4.637, 1.282], [5.561, 9.144, 1.91], [9.204, 10.218, 8.675], [3.965, 8.013, 7.788], [5.523, 1.566, 4.024], [3.84, 3.056, 10.558], [9.357, 10.839, 1.932], [8.552, 4.452, 5.252], [10.845, 7.26, 6.977], [8.859, 5.356, 10.009]], "N": [[9.207, 1.956, 0.922], [1.88, 0.11, 8.968], [3.161, 9.03, 9.738], [2.193, 9.712, 6.562], [0.229, 1.149, 3.014], [2.293, 6.446, 7.286], [8.578, 6.511, 3.5], [3.567, 3.999, 8.388], [3.938, 0.553, 10.741], [10.446, 1.266, 9.417], [10.805, 2.476, 5.62], [4.496, 10.637, 7.868], [0.375, 3.199, 7.81], [3.823, 6.255, 4.756]], "O": [[1.585, 2.546, 10.268], [8.95, 1.459, 7.237], [5.185, 4.482, 6.179], [1.818, 4.49, 5.539], [1.407, 5.13, 9.5], [6.572, 1.151, 8.881], [2.392, 7.444, 0.635], [1.331, 7.163, 4.834], [6.257, 7.386, 8.348], [4.911, 2.036, 7.013], [7.812, 9.196, 1.7], [6.279, 5.34, 3.97], [9.042, 0.711, 4.636], [6.012, 7.858, 3.861], [2.674, 11.025, 2.145], [7.553, 8.393, 10.255], [7.291, 6.713, 5.915], [4.046, 4.753, 1.35], [3.679, 6.419, 9.556], [9.132, 7.018, 0.763], [0.8, 0.361, 0.425], [6.316, 3.738, 8.304], [9.504, 3.046, 3.371], [6.791, 5.845, 10.541], [4.007, 0.207, 5.064], [0.443, 9.683, 2.265], [1.954, 4.11, 2.725], [10.904, 5.692, 2.138], [6.02, 2.975, 10.825], [9.715, 9.529, 10.999], [8.788, 6.398, 8.1], [8.639, 4.584, 1.476], [6.96, 2.785, 2.495], [4.483, 8.803, 5.747], [8.4, 8.795, 7.197], [0.036, 0.209, 7.047], [8.349, 3.023, 9.591], [6.808, 0.269, 6.377], [3.645, 2.242, 1.723], [5.251, 0.188, 2.151], [0.18, 9.102, 8.419], [5.151, 7.797, 11.036], [7.342, 2.586, 5.348], [10.526, 3.77, 10.432], [4.341, 3.643, 3.813], [3.586, 8.453, 3.207], [10.466, 5.173, 6.144]], "Si": [[3.49, 10.657, 9.452], [0.412, 3.944, 6.2], [1.128, 10.255, 7.718], [6.377, 7.275, 10.015], [3.513, 7.674, 10.616], [10.303, 1.764, 4.177], [10.597, 1.744, 7.302], [0.732, 3.675, 9.383], [7.709, 7.378, 7.399], [8.455, 2.977, 2.045], [7.16, 6.746, 4.266], [1.064, 0.085, 2.043], [2.264, 6.097, 5.647], [0.942, 1.01, 10.02], [4.872, 4.916, 4.694], [3.443, 3.706, 2.409], [9.347, 6.031, 2.117], [2.766, 5.444, 8.556], [4.431, 7.856, 4.419], [3.733, 10.316, 6.267], [9.562, 2.322, 10.426], [5.705, 0.719, 7.546], [4.895, 3.598, 7.494], [3.952, 0.647, 1.322], [8.039, 1.269, 5.887], [6.759, 2.692, 9.46], [8.564, 8.538, 0.447]]}}, "run_times": ["melt and quench on the learned potential PET-MAD-S 1.6 (with VASP's single points, to correct its pressure), 6 runs (95 to 104 atoms): 3,961 to 4,555 s each on 4 vCPUs (Intel Xeon).", "r²SCAN+rVV10 relaxation in VASP, 6 runs (95 to 104 atoms): 195 to 723 s each on 16 vCPUs (AMD EPYC, Intel Xeon).", "r²SCAN response to a field in VASP, 4 runs (95 to 104 atoms): 1,001 to 1,743 s each on 16 vCPUs (AMD EPYC, Intel Xeon).", "r²SCAN+rVV10 force constants in VASP, 4 runs (95 to 104 atoms): 410 to 741 s each on 16 vCPUs (AMD EPYC, Intel Xeon).", "r²SCAN+rVV10 elastic constants in VASP, 5 runs (95 to 104 atoms): 809 to 1,059 s each on 16 vCPUs (AMD EPYC, Intel Xeon).", "HSE06 levels in VASP, 4 runs (95 to 104 atoms): 120 to 243 s each on 16 vCPUs (AMD EPYC, Intel Xeon).", "r²SCAN optical spectrum in VASP, 4 runs (95 to 104 atoms): 331 to 712 s each on 16 vCPUs (AMD EPYC, Intel Xeon).", "r²SCAN+rVV10 elastic constants in VASP, with no result: 905 s on 16 vCPUs (Intel Xeon)."]}